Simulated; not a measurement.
{"formula": "Eu2B5O9Cl", "space_group": "Pnn2", "property": "orbital make-up of the electronic states", "method": {"name": "r²SCAN, with Löwdin's projections of the states", "program": "our DFT code", "known_error": "In our tests on 61 crystals, our DFT code and VASP agreed within 0.05 eV on a centre and 1 point on a share nine times in ten, but another choice of orbitals often changes a share by 10 to 60% of itself, and typically moves a centre by 0.1 eV, or by 0.3 for an early metal's d and 0.7 for a metal's p."}, "notes": ["Our DFT code projects the states on free atoms' orbitals, made orthogonal by Löwdin's method, and our own script averages over energy, so counts and shares are approximate.", "A shell's centre is the mean energy of the middle 80% of its filled states, over all its element's atoms, and its marks are the means around their 10% and 90% points. Its count includes its share of the bonds, so a formally empty shell has one too.", "Energies are from the valence-band top, and states are counted down to −12 eV. A shell may have gaps between its marks, so its centre is a mean and needn't be a level. Weight in a distant band can pull a mark far out, and the centre too.", "The shares of the highest filled and the lowest empty state are means over any states that are degenerate with them. Those within 0.3 eV can differ, since a flatter band nearby can outweigh that state.", "The d shell of Eu is wide enough to take in part of the neighbours' states, so its weight in the filled states can be too high.", "These states are calculated without spin–orbit coupling, which would split Eu 4f.", "The remaining notes are on the crystal's structure and ground state.", "r²SCAN can make the volume of a compound of divalent Eu 5% too small.", "r²SCAN puts europium's filled 4f states too high, so the real gap may be much wider than r²SCAN's.", "r²SCAN can choose the wrong magnetic order, or give one to a crystal that really has none."], "caution": "Some of these results are doubtful; see the notes after them.", "structure": {"cell": {"a": 11.285, "b": 11.379, "c": 6.507}, "sites": [["Eu", "4c", 0.0496, 0.2475, 0], ["Eu", "4c", 0.2406, 0.4729, 0.3389], ["B", "4c", 0.001, 0.7464, 0.4689], ["B", "4c", 0.1744, 0.7265, 0.696], ["B", "4c", 0.1999, 0.8134, 0.344], ["B", "4c", 0.2204, 0.2074, 0.5274], ["B", "4c", 0.2328, 0.037, 0.3032], ["O", "4c", 0.0462, 0.7134, 0.6536], ["O", "4c", 0.0715, 0.79, 0.3163], ["O", "4c", 0.1167, 0.2686, 0.4264], ["O", "4c", 0.179, 0.7548, 0.9139], ["O", "4c", 0.2088, 0.0777, 0.495], ["O", "4c", 0.228, 0.2209, 0.7477], ["O", "4c", 0.2297, 0.9236, 0.2415], ["O", "4c", 0.2275, 0.8178, 0.5651], ["O", "4c", 0.2363, 0.6149, 0.649], ["Cl", "2a", 0, 0, 0.8934], ["Cl", "2b", 0, 0.5, 0.1437]], "relaxed_in": "r²SCAN", "starting_structure": "a measured one from the Crystallography Open Database"}, "values": {"filled_shells": {"Eu 5d": {"electrons_per_atom": 0.7, "centre_eV": -6.69, "lower_mark_eV": -9.5, "upper_mark_eV": -5.3}, "Eu 4f": {"electrons_per_atom": 7.0, "centre_eV": -0.15, "lower_mark_eV": -0.2, "upper_mark_eV": 0.0}, "B 2p": {"electrons_per_atom": 1.0, "centre_eV": -9.5, "lower_mark_eV": -11.4, "upper_mark_eV": -6.8}, "O 2p": {"electrons_per_atom": 4.5, "centre_eV": -7.22, "lower_mark_eV": -10.6, "upper_mark_eV": -5.2}, "Cl 3p": {"electrons_per_atom": 5.4, "centre_eV": -6.13, "lower_mark_eV": -6.8, "upper_mark_eV": -5.6}}, "shares_within_0.3_eV_of_the_valence_band_top_percent": {"Eu 4f": 99}, "shares_within_0.3_eV_of_the_conduction_band_bottom_percent": {"Eu 5d": 27, "O 2p": 2, "B 2p": 2, "Eu 4f": 1, "Cl 3p": 1, "the rest": 67}, "shares_of_the_highest_filled_state_percent": {"Eu 4f": 98, "O 2p": 1, "the rest": 1}, "shares_of_the_lowest_empty_state_percent": {"Eu 5d": 21, "O 2p": 1, "Eu 4f": 1, "B 2p": 1, "the rest": 76}, "other_spins_edge_below_the_valence_band_top_eV": 4.76, "other_spins_edge_above_the_conduction_band_bottom_eV": 0.3, "top_and_bottom_have_opposite_spins": false}, "ground_state": {"method": "r²SCAN", "program": "our DFT code", "energy_above_hull_meV_per_atom": 0, "magnetic_order": "ferromagnetic"}, "notes_on_the_results": {"notes": ["What a shell has below the lowest energy that is counted, as in the 2s bands of N, O and F, is left out, so its count can be short. That limit may run through a band here, so the marks and centres of B 2p and O 2p may depend on it.", "The rest of the states lies in shells that aren't named, such as most elements' outer s, or in no orbital, as between the atoms. At the conduction-band bottom it is so large that the named shells are a poor description. Most metals' empty p shells aren't projected on, so their neighbours' counts and shares take in part of that weight."]}, "run_times": {"this_property": ["Our DFT code, r²SCAN single point with density of states (68 atoms, 36 k-points, 225-point k-mesh for the density of states, spin-polarised): 18 min on 16 vCPUs (AMD EPYC)."]}}